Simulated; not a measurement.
{"formula": "NaI", "space_group": "Fm-3m", "property": "the elastic constants, and the bulk, shear and Young's moduli", "method": {"name": "small strains, starting from the crystal as relaxed in r²SCAN+rVV10", "program": "our DFT code", "run_in": "r²SCAN+rVV10", "as_run": ["Our DFT code strained the relaxed crystal, in r²SCAN+rVV10."], "in_general": "The cell is strained slightly along each independent direction, its atoms are relaxed, and the elastic constants are read from the stresses, in the ground state's own method and magnetic order. The moduli are Hill's means for a dense polycrystal at 0 K. They say how a perfect crystal gives at first, and nothing of when it yields or breaks. Our DFT code, VASP or ABINIT gives the forces and stresses, and our own scripts fit the constants to them. Outside our DFT code they also relax the atoms, and they correct VASP's stress for its cutoff."}, "notes": ["Our DFT code strained the relaxed crystal, in r²SCAN+rVV10."], "structure": {"cell": {"a": 6.397}, "sites": [["Na", "4a", 0, 0, 0], ["I", "4b", 0.5, 0.5, 0.5]], "relaxed_in": "r²SCAN+rVV10", "starting_structure": "a measured one from the Crystallography Open Database"}, "values": {"bulk_modulus_in_GPa": 19, "shear_modulus_in_GPa": 11, "Young's_modulus_in_GPa": 28}, "notes_on_the_results": {"notes": ["Elastic constants in GPa (atoms relaxed under strains of about 1%): C₁₁ = 40.9, C₁₂ = 7.9, C₄₄ = 8.3.", "A polycrystal, by Hill's mean: bulk modulus 18.9 GPa, shear modulus 11.0 GPa, Young's modulus 27.6 GPa, Poisson's ratio 0.26."]}, "run_times": {"this_calculation": ["Our DFT code, r²SCAN+rVV10 relaxation in a fixed cell for the elastic constants, 2 runs (2 atoms, 7×7×7 k-mesh, 1 step): 5 to 6 s each on 4 vCPUs (Intel Xeon)."]}}